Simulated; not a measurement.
{"formula": "Ca2PdH6", "space_group": "I4/mmm", "property": "electric field gradients and quadrupole couplings", "method": {"name": "r²SCAN", "program": "our DFT code", "known_error": "In our tests on 74 crystals, 83 quadrupole couplings of various elements lay typically 10% from the measured ones, and within 25% four times in five, though small ones can be far off."}, "notes": ["The gradients are for atoms at rest. Vzz is the tensor's principal value of largest size. A coupling is the size of eQVzz/h, for the isotope's tabulated quadrupole moment Q (Stone, IAEA, INDC(NDS)-0833, 2021). A site's number counts its element's sites in the structure's order.", "The gradient at Pd is what is left of large parts that cancel. In our repeats of gradients over 0.3 × 10²¹ V/m² that passed our other checks, our DFT code's and VASP's sizes differed by over a quarter at 3 of 36 sites of Pd and 12 of 55 of Pt.", "Our tests had no ²H."], "caution": "Some of these results are doubtful; see the notes after them.", "structure": {"cell": {"a": 3.672, "c": 13.272}, "sites": [["Ca", "4e", 0, 0, 0.3486], ["Pd", "2a", 0, 0, 0], ["H", "4c", 0, 0.5, 0], ["H", "4d", 0, 0.5, 0.25], ["H", "4e", 0, 0, 0.1255]], "relaxed_in": "r²SCAN", "starting_structure": "a calculated one, made by putting other elements into a structure from the Materials Project or the Crystallography Open Database and relaxing it with the learned potential PET-OMat"}, "values": {"sites": {"Ca": {"Vzz_1e21_V_per_m2": 0.36, "asymmetry": 0.0, "Vzz_axis": "along c", "isotope": "43Ca", "quadrupole_coupling_size_MHz": 0.352, "highest_NQR_line_MHz": 0.075}, "Pd": {"Vzz_1e21_V_per_m2": -8.34, "asymmetry": 0.0, "isotope": "105Pd", "quadrupole_coupling_size_MHz": 133, "highest_NQR_line_MHz": 39.9}, "H1": {"Vzz_1e21_V_per_m2": 0.55, "asymmetry": 0.0, "isotope": "2H", "quadrupole_coupling_size_MHz": 0.038, "highest_NQR_line_MHz": 0.029}, "H2": {"Vzz_1e21_V_per_m2": 0.03}, "H3": {"Vzz_1e21_V_per_m2": 0.8, "asymmetry": 0.0, "isotope": "2H", "quadrupole_coupling_size_MHz": 0.055, "highest_NQR_line_MHz": 0.041}}}, "ground_state": {"method": "r²SCAN", "program": "our DFT code", "energy_above_hull_meV_per_atom": 0, "magnetic_order": "none"}, "notes_on_the_results": {"notes": ["At Pd, H1, H2 and H3, a coarser mesh of k-points may change the gradient by up to a quarter, or by 0.04 × 10²¹ V/m² where it is small.", "At H2 the asymmetry comes out as 0.00, and 2H's coupling and highest NQR line as 0.0021 and 0.0016 MHz. Only Vzz is given as a value, and it shows only that the gradient is near zero, since in a metal so small a one may be mostly the k-mesh's noise."]}, "run_times": {"this_property": ["Our DFT code, r²SCAN single point with electric field gradients (9 atoms, 4,608 k-points): 8 s on 16 vCPUs (Intel Xeon).", "Our DFT code, r²SCAN single point with electric field gradients (9 atoms, 2,304 k-points): 16 s on 4 vCPUs (Intel Xeon).", "Together these used 3.2 vCPU-minutes."]}}